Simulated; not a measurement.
{"material": "amorphous SiO₂/largely crystalline HfO₂ with an oxide layer of 50% Li and 50% U", "family": "dipole layers between amorphous silica and largely crystalline hafnia", "design": {"dopant": "Li", "codopant": "U", "share": 50}, "added_cations_1e14_per_cm2": {"Li": 3.63, "U": 3.63}, "method": "Learned potentials made this structure. NEP89 quenched the two films, and PET-MAD relaxed them, and then, with every mass set to 25 u, melted the middle of the stack at 5000 K, held it at 3200 K for 4.5 ps, cooled it to 1400 K in 9 ps and then to 100 K, and relaxed it. r²SCAN at 500 eV (PAW, Γ point, dipole correction) then relaxed it for up to 12 steps, towards 0.12 eV/Å. Atoms tagged 0 stayed where the potentials put them, and those tagged 2 moved as one body. The undoped stacks' and crystalline oxides' values were calculated beforehand in the DFT code, with the same PAW files. A threshold shift is the vacuum step of a blank, which is the same stack with a layer of HfO₂, less this stack's.", "check_against_measurements": "This method missed its check: for six elements, differences between mean shifts were 0.32 V off, where 0.25 was allowed and predicting no change gives 0.44. That supports a large change's direction, and not its size. The other quantities are unchecked. No measured shift was compared for Li. No measured shift was compared for U.", "limits": "There is no silicon channel, gate metal or fixed charge, and the layer was put at the interface by hand. The potentials have no explicit long-range electrostatics. PET-MAD's energies favour large dipoles more than r²SCAN's do, so it probably exaggerates differences between layers. The slab's free faces can set its gap. The melt's height is fixed by an assumed volume for each oxide, which the added thickness mostly repeats.", "note": "This is one small glass. Its step scatters from glass to glass by 0.6 to 1.2 V, depending on the layer, so only the mean of many is a prediction. A state's shares are as the DFT code divides it among the atoms, and another division would give other shares.", "zero_of_the_shifts": "The blank only adds HfO₂ to HfO₂, which should shift nothing, yet its vacuum step lies 0.26 ± 0.05 V from that of the stack with no layer, for an unknown cause. So the zero of these shifts is unsure by about that much, and those from the blank were mostly more negative than the measured ones.", "threshold_shift_of_all_cells_V": {"mean": -0.603, "standard_error": 0.077, "cells": 122, "mean_from_the_stack_with_no_layer": -0.338}, "r2SCAN": {"vacuum_step_hafnia_less_silica_eV": -2.029, "slab_gap_eV": 0.909, "highest_filled_state_shares": {"Si": 0.05, "O": 0.93, "Hf": 0.0, "Li": 0.01, "U": 0.01}, "lowest_empty_state_shares": {"Si": 0.0, "O": 0.09, "Hf": 0.0, "Li": 0.0, "U": 0.91}, "threshold_shift_V": 0.196, "largest_force_left_eV_per_angstrom": 0.833, "dopants": {"Li": {"effective_coordination_number": 3.05, "oxygen_bond_angstrom": 2.002, "share_of_its_oxygens_on_Si": 0.38, "share_of_its_oxygens_on_Hf": 0.62}, "U": {"effective_coordination_number": 4.64, "oxygen_bond_angstrom": 2.03, "share_of_its_oxygens_on_Si": 0.53, "share_of_its_oxygens_on_Hf": 0.26}}, "Si_O_Si_bridges": 41, "oxygens_on_one_Si": 14, "O_O_bonds": 0}, "structure_from_the_learned_potentials": {"cell_angstrom": [10.5, 10.5, 29.0], "elements": "Si O O O O Si O Si O O O O O O O O Si O O O O Si Si O Si Si Si Si O O O O O O O O O Si O O O Si Si O O O Si O Si Si Si Si O O Si O O O O O O O Si Si O O Si Si O Si O O Hf O O O Hf O O Hf O Hf Hf Hf O O O Hf Hf Hf O O O O O O O O O O O Hf O Hf Hf O O O Hf Hf O Hf O Hf O O O O O Hf Hf O O O O O Hf O O O O Hf Hf O Hf O O O O O O O Hf Hf O O O Li U O U O O O O Li U O O Li O Li O U O O", "tags": "1111100110011010000000000111011101111111110010011001101101101011000000012121111111212112121212121221222211211111112122222122211122122111222212221111111111111111111111", "positions_angstrom": [[2.47, 0.14, 13.844], [6.216, 6.221, 11.907], [7.26, 3.17, 16.089], [7.562, 9.977, 12.792], [4.07, 0.105, 10.328], [8.188, 0.898, 6.824], [1.486, 5.811, 5.176], [6.696, 2.424, 11.905], [0.218, 5.688, 11.974], [5.612, 6.841, 7.172], [10.018, 4.666, 8.435], [7.999, 1.956, 11.008], [4.519, 6.149, 13.94], [2.063, 1.444, 7.796], [8.99, 9.103, 10.312], [3.98, 1.221, 5.847], [5.26, 0.381, 6.418], [0.76, 6.857, 7.491], [5.217, 0.581, 8.018], [10.128, 4.132, 5.928], [8.543, 2.496, 7.151], [6.962, 6.324, 7.971], [1.515, 7.2, 6.085], [6.756, 0.891, 6.012], [4.861, 9.972, 9.126], [1.524, 6.223, 11.216], [9.632, 1.897, 10.951], [6.354, 2.506, 14.861], [9.312, 0.175, 5.85], [1.143, 9.757, 14.196], [8.342, 5.006, 11.137], [2.85, 5.737, 11.987], [3.102, 7.544, 6.298], [3.986, 10.189, 14.32], [9.652, 8.131, 13.194], [4.782, 2.959, 14.881], [6.297, 9.434, 9.757], [3.156, 2.981, 14.972], [1.55, 10.339, 9.98], [10.265, 1.591, 9.458], [6.493, 5.571, 9.329], [5.545, 7.066, 13.081], [1.259, 4.335, 5.889], [4.125, 8.691, 8.433], [1.633, 5.699, 9.714], [7.865, 5.227, 7.105], [2.407, 1.551, 6.165], [1.317, 7.838, 11.197], [9.501, 4.682, 12.205], [0.943, 5.465, 8.312], [9.067, 4.085, 7.184], [7.806, 9.163, 9.181], [6.575, 7.82, 14.106], [0.387, 9.993, 7.715], [2.683, 0.74, 10.86], [7.076, 2.9, 13.446], [1.448, 0.438, 5.469], [10.113, 3.2, 11.824], [6.342, 0.895, 15.024], [7.754, 7.709, 8.404], [9.944, 6.432, 15.801], [8.077, 10.421, 8.17], [6.756, 5.136, 10.856], [2.976, 5.78, 13.606], [0.643, 8.482, 5.532], [5.111, 9.277, 6.093], [0.287, 9.986, 6.092], [4.492, 8.036, 6.976], [2.027, 2.975, 5.432], [0.948, 0.635, 8.716], [1.867, 4.512, 7.392], [2.6, 4.333, 14.245], [8.456, 9.728, 22.286], [9.065, 4.75, 13.749], [4.575, 9.721, 23.772], [5.894, 6.263, 19.32], [10.197, 0.978, 19.692], [10.176, 2.918, 15.594], [6.713, 9.104, 16.666], [2.193, 6.175, 18.452], [6.064, 3.698, 11.132], [4.789, 7.904, 19.755], [0.621, 0.967, 23.383], [2.226, 9.734, 18.45], [7.341, 0.979, 22.003], [9.433, 9.079, 15.796], [8.75, 4.352, 17.971], [5.873, 0.974, 23.396], [7.551, 9.825, 18.367], [3.213, 6.212, 22.292], [3.511, 9.792, 20.179], [1.766, 9.714, 23.81], [3.452, 6.23, 20.236], [4.575, 6.216, 23.774], [2.205, 6.437, 16.446], [1.768, 6.212, 23.811], [1.052, 1.002, 18.089], [7.021, 6.228, 23.824], [1.77, 2.713, 23.81], [8.762, 6.184, 20.181], [4.625, 4.472, 21.808], [0.624, 7.965, 23.387], [4.622, 0.969, 21.811], [0.622, 4.465, 23.386], [2.235, 2.78, 18.384], [3.436, 7.965, 18.348], [4.578, 2.724, 23.765], [2.418, 10.407, 12.251], [7.618, 2.633, 18.239], [9.984, 7.919, 19.65], [0.722, 6.268, 19.869], [4.86, 0.974, 19.618], [3.538, 4.564, 18.28], [10.064, 4.495, 19.637], [9.868, 0.979, 21.799], [3.54, 2.652, 20.101], [9.873, 7.973, 21.803], [4.626, 7.964, 21.814], [9.826, 9.728, 23.757], [5.872, 4.474, 23.398], [8.459, 6.228, 22.292], [1.97, 6.998, 14.016], [7.344, 7.976, 22.006], [7.021, 2.726, 23.818], [7.018, 9.726, 23.816], [8.521, 7.969, 18.177], [4.826, 4.603, 19.74], [6.308, 0.992, 18.068], [2.095, 0.964, 21.995], [9.827, 6.222, 23.765], [0.725, 2.732, 19.925], [8.457, 2.729, 22.288], [3.211, 9.715, 22.293], [0.731, 9.678, 19.875], [9.069, 4.431, 15.726], [3.604, 0.835, 18.137], [9.87, 4.476, 21.802], [2.099, 7.963, 22.002], [7.343, 4.481, 22.008], [2.095, 4.464, 21.997], [2.297, 9.361, 16.4], [9.829, 2.724, 23.759], [5.874, 7.972, 23.401], [3.211, 2.716, 22.288], [6.045, 3.051, 19.407], [4.866, 8.394, 12.41], [8.679, 2.687, 20.058], [10.38, 1.331, 16.542], [1.138, 7.909, 15.71], [0.806, 8.005, 17.973], [8.119, 7.727, 15.834], [2.409, 2.255, 10.857], [5.614, 1.262, 12.173], [8.874, 0.968, 18.046], [2.356, 1.746, 14.171], [7.654, 6.204, 18.665], [10.467, 9.202, 11.925], [10.109, 0.705, 11.98], [2.649, 2.82, 16.458], [0.489, 2.653, 13.826], [5.992, 9.541, 19.612], [5.321, 0.203, 16.521], [1.003, 4.459, 18.157], [5.842, 10.002, 13.362], [7.34, 6.068, 16.148], [8.714, 9.76, 20.126]]}, "structure_after_r2SCAN": {"cell_angstrom": [10.5, 10.5, 29.0], "elements": "Si O O O O Si O Si O O O O O O O O Si O O O O Si Si O Si Si Si Si O O O O O O O O O Si O O O Si Si O O O Si O Si Si Si Si O O Si O O O O O O O Si Si O O Si Si O Si O O Hf O O O Hf O O Hf O Hf Hf Hf O O O Hf Hf Hf O O O O O O O O O O O Hf O Hf Hf O O O Hf Hf O Hf O Hf O O O O O Hf Hf O O O O O Hf O O O O Hf Hf O Hf O O O O O O O Hf Hf O O O Li U O U O O O O Li U O O Li O Li O U O O", "tags": "1111100110011010000000000111011101111111110010011001101101101011000000012121111111212112121212121221222211211111112122222122211122122111222212221111111111111111111111", "positions_angstrom": [[2.727, -0.232, 13.776], [6.241, 5.811, 11.936], [7.628, 2.866, 15.972], [8.014, 9.765, 13.013], [4.082, 0.231, 10.27], [8.188, 0.898, 6.824], [1.486, 5.811, 5.176], [6.805, 2.141, 11.83], [0.308, 5.415, 12.009], [5.612, 6.841, 7.172], [10.018, 4.666, 8.435], [8.102, 1.643, 10.972], [4.551, 6.07, 13.889], [2.063, 1.444, 7.796], [8.886, 9.057, 10.394], [3.98, 1.221, 5.847], [5.26, 0.381, 6.418], [0.76, 6.857, 7.491], [5.217, 0.581, 8.018], [10.128, 4.132, 5.928], [8.543, 2.496, 7.151], [6.962, 6.324, 7.971], [1.515, 7.2, 6.085], [6.756, 0.891, 6.012], [4.861, 9.972, 9.126], [1.483, 6.185, 11.241], [9.718, 1.752, 10.936], [6.602, 2.291, 14.809], [9.312, 0.175, 5.85], [1.345, 9.49, 14.225], [8.415, 4.81, 11.048], [2.889, 5.685, 11.892], [3.102, 7.544, 6.298], [4.231, 9.731, 14.241], [9.539, 7.62, 13.161], [5.049, 2.788, 14.94], [6.286, 9.426, 9.759], [3.416, 2.704, 14.889], [1.617, 10.32, 9.908], [10.31, 1.607, 9.429], [6.522, 5.506, 9.321], [5.688, 6.821, 13.021], [1.259, 4.335, 5.889], [4.125, 8.691, 8.433], [1.614, 5.738, 9.716], [7.865, 5.227, 7.105], [2.407, 1.551, 6.165], [1.066, 7.764, 11.324], [9.501, 4.527, 12.21], [0.943, 5.465, 8.312], [9.067, 4.085, 7.184], [7.778, 9.16, 9.167], [6.743, 7.532, 14.054], [0.387, 9.993, 7.715], [2.656, 0.558, 10.95], [7.196, 2.673, 13.34], [1.448, 0.438, 5.469], [10.088, 3.018, 11.878], [6.506, 0.666, 14.963], [7.754, 7.709, 8.404], [10.254, 6.144, 15.777], [8.077, 10.421, 8.17], [6.822, 4.872, 10.773], [3.076, 5.539, 13.495], [0.643, 8.482, 5.532], [5.111, 9.277, 6.093], [0.287, 9.986, 6.092], [4.492, 8.036, 6.976], [2.027, 2.975, 5.432], [0.948, 0.635, 8.716], [1.867, 4.512, 7.392], [2.872, 4.003, 14.022], [8.891, 9.442, 22.163], [8.96, 4.729, 13.703], [5.01, 9.435, 23.65], [6.323, 5.986, 19.204], [10.622, 0.69, 19.561], [10.662, 2.865, 15.086], [7.122, 8.842, 16.511], [2.646, 5.875, 18.341], [6.189, 3.379, 10.975], [5.234, 7.616, 19.639], [1.056, 0.681, 23.26], [2.665, 9.464, 18.362], [7.776, 0.693, 21.88], [9.762, 8.753, 15.636], [9.206, 4.015, 17.811], [6.308, 0.688, 23.274], [7.98, 9.556, 18.228], [3.648, 5.926, 22.169], [3.95, 9.531, 20.055], [2.201, 9.428, 23.688], [3.892, 5.93, 20.107], [5.01, 5.93, 23.651], [2.621, 6.198, 16.353], [2.203, 5.926, 23.688], [1.525, 0.728, 18.003], [7.456, 5.942, 23.702], [2.206, 2.427, 23.687], [9.186, 5.892, 20.041], [5.06, 4.186, 21.686], [1.058, 7.679, 23.265], [5.056, 0.683, 21.688], [1.058, 4.178, 23.264], [2.65, 2.521, 18.328], [3.85, 7.687, 18.258], [5.013, 2.438, 23.643], [2.602, 10.027, 12.208], [8.057, 2.335, 18.133], [10.374, 7.635, 19.541], [1.155, 6.012, 19.74], [5.308, 0.698, 19.509], [3.984, 4.256, 18.15], [10.482, 4.22, 19.519], [10.303, 0.693, 21.676], [3.98, 2.355, 19.988], [10.308, 7.687, 21.681], [5.061, 7.678, 21.691], [10.261, 9.442, 23.634], [6.307, 4.188, 23.276], [8.894, 5.942, 22.169], [1.962, 6.626, 13.991], [7.778, 7.69, 21.883], [7.456, 2.439, 23.696], [7.453, 9.44, 23.693], [8.911, 7.692, 18.04], [5.278, 4.319, 19.622], [6.733, 0.716, 17.959], [2.53, 0.678, 21.872], [10.262, 5.936, 23.642], [1.155, 2.453, 19.817], [8.892, 2.443, 22.165], [3.646, 9.429, 22.171], [1.162, 9.391, 19.762], [9.423, 4.153, 15.569], [4.088, 0.534, 17.971], [10.305, 4.19, 21.68], [2.534, 7.677, 21.879], [7.778, 4.195, 21.885], [2.53, 4.178, 21.874], [2.691, 9.074, 16.314], [10.264, 2.438, 23.636], [6.309, 7.686, 23.278], [3.646, 2.43, 22.166], [6.481, 2.756, 19.312], [5.252, 8.214, 12.26], [9.112, 2.414, 19.944], [11.414, 1.394, 16.01], [1.442, 7.651, 15.707], [1.185, 7.748, 17.866], [8.43, 7.409, 15.716], [2.242, 1.995, 11.318], [5.841, 0.877, 12.167], [9.297, 0.686, 17.941], [2.767, 1.372, 14.138], [8.058, 5.914, 18.482], [10.132, 9.028, 12.166], [10.298, 0.499, 11.868], [2.788, 2.562, 16.336], [1.414, 2.64, 12.818], [6.425, 9.254, 19.479], [5.473, 0.096, 16.578], [1.443, 4.189, 18.075], [6.134, 9.704, 13.409], [7.635, 5.809, 16.211], [9.14, 9.471, 19.995]]}, "run_times": ["melt and quench of 2 cells with the learned potential PET-MAD, 64 runs (166 atoms): 2,204 to 5,526 s each on 4 vCPUs (AMD EPYC, Intel Xeon).", "r²SCAN relaxation, 127 runs (166 atoms): 460 to 5,782 s each on 16 vCPUs (AMD EPYC, Intel Xeon).", "HSE06 single point, 4 runs (166 atoms): 668 to 1,312 s each on 16 vCPUs (AMD EPYC, Intel Xeon)."]}